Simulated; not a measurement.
{"formula": "CoSb2", "space_group": "Pnnm", "property": "Seebeck coefficient against doping and temperature", "of": {"carriers": "holes"}, "method": {"name": "Boltzmann equation at a constant relaxation time, on HSE06's bands with spin–orbit coupling, as our own script fitted them to its levels and r²SCAN's", "program": "The DFT code and BoltzTraP2 26.3.1", "known_error": "In our tests on five undoped semimetals at 300 K, it had the wrong sign in two, and missed the measured coefficients by 8 to 79 μV/K, while it gave another, Fe₂VAl, a false gap of about 1 eV. In later tests with the DFT code on ScAs and WSi₂, whose bands overlap by over 1 eV, it had the right signs, and missed their small coefficients by up to 7 μV/K. Our only test on a doped crystal whose bands overlap by over 0.1 eV in r²SCAN was Cu₃SbSe₄, which is really a semiconductor, and there it missed measured coefficients by up to 370 μV/K."}, "notes": ["Each mass is that of one parabolic band with as many holes and the same conductivity or Seebeck coefficient. Those are of the holes alone, and count the undoped crystal's own among them. The Seebeck mass is null where no such band was found.", "The values without an axis are for grains of all orientations side by side.", "While one sign of carrier conducts, the coefficient depends on how the relaxation time changes with energy, and not on its length. The second set of values has scattering in proportion to the density of states, which in doped crystals missed measurements by more, nearly always falling short, and sometimes had the wrong sign. Among undoped semimetals it had the measured sign in CoSi, NbP, NbAs, TaAs and ScAs, but on r²SCAN's bands not in Fe₂VAl.", "Doping only moves the Fermi level in the static crystal's bands, which is crude at 10²¹ per cm³. Phonon drag and polarons are left out, and whether the crystal can be so doped or so heated isn't calculated.", "The remaining notes are on the crystal's structure and ground state.", "A real form can lie above another if it is made at high pressure or temperature. DFT can also misrank two forms, as r²SCAN puts rutile above anatase, and hcp Co above bcc.", "r²SCAN puts the magnetic metals Cr, Fe and Co too low in energy beside many of their compounds, so one that has been made can seem unstable, most of all where that element is among its competing phases."], "caution": "Some of these results are doubtful; see the notes after them.", "values": {"net_doping_per_cm3": [1e+18, 1e+19, 1e+20, 1e+21], "seebeck_coefficient_microvolt_per_K": {"300 K": [0, 0, 0, 1], "600 K": [0, 0, 0, 1], "900 K": [-1, -1, -1, 1]}, "seebeck_coefficient_with_scattering_by_density_of_states_microvolt_per_K": {"300 K": [-15, -15, -16, -20], "600 K": [-23, -23, -24, -32], "900 K": [-26, -26, -27, -38]}, "seebeck_coefficient_by_axis_microvolt_per_K": {"a": {"300 K": [7, 7, 7, 9], "600 K": [14, 14, 14, 15], "900 K": [19, 19, 19, 18]}, "b": {"300 K": [1, 2, 2, 1], "600 K": [-1, -1, -1, 1], "900 K": [-7, -7, -6, 0]}, "c": {"300 K": [-2, -2, -2, -1], "600 K": [-3, -3, -3, -2], "900 K": [-5, -5, -5, -4]}}, "conductivity_over_relaxation_time_1e18_per_ohm_m_s": {"300 K": [360, 360, 360, 360], "600 K": [360, 360, 360, 360], "900 K": [360, 360, 360, 360]}, "conductivity_over_relaxation_time_by_axis_1e18_per_ohm_m_s": {"a": {"300 K": [190, 190, 190, 210], "600 K": [190, 190, 190, 210], "900 K": [190, 190, 190, 200]}, "b": {"300 K": [160, 160, 160, 160], "600 K": [160, 160, 160, 160], "900 K": [160, 160, 160, 160]}, "c": {"300 K": [720, 720, 720, 710], "600 K": [720, 720, 720, 710], "900 K": [730, 730, 730, 720]}}, "undoped_seebeck_coefficient_microvolt_per_K": {"300 K": 0, "600 K": 0, "900 K": -1}, "undoped_seebeck_coefficient_with_scattering_by_density_of_states_microvolt_per_K": {"300 K": -15, "600 K": -23, "900 K": -26}, "undoped_seebeck_coefficient_by_axis_microvolt_per_K": {"a": {"300 K": 7, "600 K": 14, "900 K": 19}, "b": {"300 K": 1, "600 K": -1, "900 K": -7}, "c": {"300 K": -2, "600 K": -3, "900 K": -5}}, "undoped_conductivity_over_relaxation_time_1e18_per_ohm_m_s": {"300 K": 360, "600 K": 360, "900 K": 360}, "undoped_conductivity_over_relaxation_time_by_axis_1e18_per_ohm_m_s": {"a": {"300 K": 190, "600 K": 190, "900 K": 190}, "b": {"300 K": 160, "600 K": 160, "900 K": 160}, "c": {"300 K": 720, "600 K": 720, "900 K": 730}}, "undoped_carriers_of_each_sign_per_cm3": {"300 K": 7.1e+21, "600 K": 7.2e+21, "900 K": 7.2e+21}, "fermi_level_below_the_valence_band_top_eV": {"300 K": [2.89, 2.89, 2.9, 2.97], "600 K": [2.88, 2.88, 2.89, 2.96], "900 K": [2.87, 2.87, 2.88, 2.95]}, "conductivity_mass_in_electron_masses": {"300 K": [0.98, 0.98, 0.99, 1.0], "600 K": [0.98, 0.98, 0.99, 1.0], "900 K": [0.99, 0.99, 1.0, 1.0]}, "seebeck_mass_in_electron_masses": {"300 K": [null, null, null, null], "600 K": [0.38, 0.38, 0.39, 0.46], "900 K": [0.39, 0.39, 0.4, 0.45]}, "highest_power_factor_over_relaxation_time_1e10_W_per_m_K2_s": {"300 K": 0.04, "600 K": 0.071, "900 K": 0.023}, "doping_at_that_power_factor_per_cm3": {"300 K": 7e+20, "600 K": 1e+21, "900 K": 1e+21}, "seebeck_coefficient_at_that_power_factor_microvolt_per_K": {"300 K": 1, "600 K": 1, "900 K": 1}, "overlap_of_these_bands_eV": 4.19}, "structure": {"cell": {"a": 5.575, "b": 6.386, "c": 3.391}, "sites": [["Co", "2a", 0, 0, 0], ["Sb", "4g", 0.2006, 0.3581, 0]], "relaxed_in": "r²SCAN", "starting_structure": "a calculated one from the Materials Project"}, "ground_state": {"method": "r²SCAN", "program": "dft", "energy_above_hull_meV_per_atom": 46, "magnetic_order": "none"}, "notes_on_the_results": {"notes": ["The bands are r²SCAN's, corrected by a fit to HSE06's own levels at 56 k-points. Near the edges the fit misses a point that is left out of it by about 20 meV, on average.", "The bands have an overlap of 4.19 eV, against an overlap of 2.98 eV in r²SCAN with spin–orbit coupling. A narrow gap or an overlap can change much with the method, and these results with it. HSE06 was made self-consistent on a thin k-mesh, which can widen a narrow gap by about 0.05 eV.", "Within 0.3 eV of their top, the valence bands have maxima at a point near k = (0.5, 0.08, 0) (2 valleys). Here k is in the reciprocal axes of the conventional cell. Valleys with a barrier of under 15 meV between them count as one.", "BoltzTraP2 interpolated the bands from 844 k-points that symmetry leaves distinct, and misses further points in and around the overlap by about 10 meV.", "If the real crystal has a gap, even HSE06 may leave it too narrow or closed, since the structure was relaxed without one, which can move the bonds that set it.", "The undoped crystal's own electrons and holes change the coefficient by 10 μV/K or more up to 10²⁰ per cm³ at 300 K, up to 10²¹ at 600 K and up to 10²¹ at 900 K, and the second set's often at heavier doping and lower temperature too. Those values, of which some even have their sign reversed, hang on the overlap, and on giving electrons and holes the same relaxation time.", "The undoped values hang on the overlap, and the coefficient above all on the assumption that electrons and holes have the same relaxation time.", "The highest power factor is sought among the dopings of 10¹⁷ to 10²¹ per cm³ that give the coefficient the carriers' own sign, and leave the Fermi level within 0.5 eV of the overlap. At 600 and 900 K it is still rising at one of those limits. At 300, 600 and 900 K its coefficient is under 100 μV/K in size, so the carriers' own conduction of heat would leave a poor thermoelectric.", "The remaining notes are on the crystal's structure and ground state.", "Another structure of this formula, one from the Materials Project in space group P2_1/c, lies 10 meV per atom below the crystal."]}, "run_times": {"this_property": ["r²SCAN+SOC single point with band energies, 11 runs (6 atoms, 450 k-points): from 16 s (bands at 37 k-points) to 36 s (bands at 135 k-points) on 16 vCPUs (AMD EPYC), summing to 4.7 min.", "Gaussian-process model of a hybrid's correction to the bands, 4 runs: 2 to 3 s each on 4 vCPUs (AMD EPYC), summing to 10 s.", "HSE06+SOC single point with band energies, 3 runs (6 atoms, 45 k-points, light settings): from 5.6 min to 7.9 min (both of those: bands at 13 k-points) on 16 vCPUs (AMD EPYC), summing to 21 min.", "BoltzTraP2, band interpolation and Boltzmann transport (6 atoms, 20 bands, 844 irreducible k-points): 59 s on 4 vCPUs (AMD EPYC).", "BoltzTraP2, band interpolation and search for valleys (6 atoms, 20 bands, 844 irreducible k-points): 39 s on 4 vCPUs (AMD EPYC).", "Together these used 7.0 vCPU-hours."]}}